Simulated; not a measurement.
{"formula": "K4Nb2Si8O23", "space_group": "P-1", "property": "refractive index and optical absorption", "method": {"name": "r²SCAN by independent particles, moved to HSE06's gap, without excitons, local fields, phonons or spin–orbit coupling", "program": "dft", "known_error": "In our tests on 54 crystals with direct gaps over 1.2 eV, it missed the refractive index measured below the gap by 3% on average, while Abbe numbers were about a quarter too high, and absorption near the edge was often only half the measured."}, "notes": ["The onsets share the error of HSE06's gap. In our tests on 35 oxides of early transition metals to which it gave over 4 eV, HSE06's gap was always wider than the measured one, mostly an edge of absorption, by 1.0 eV on average.", "Coordinates of k are in the reciprocal axes of the conventional cell.", "The remaining notes are on the crystal's structure and ground state.", "In a wide-gap oxide of Ti, V, Nb, Ta, Mo or W, the gap in r²SCAN is typically 0 to 15% below the measured edge of absorption, by our tests."], "structure": {"cell": {"a": 6.751, "b": 7.84, "c": 10.969, "alpha": 76.22, "beta": 89.83, "gamma": 72.34}, "sites": [["K", "2i", 0.2768, 0.2503, 0.4737], ["K", "2i", 0.3285, 0.1802, 0.1433], ["Nb", "2i", 0.2145, 0.7838, 0.6989], ["Si", "2i", 0.0188, 0.4077, 0.7822], ["Si", "2i", 0.1782, 0.8045, 0.0134], ["Si", "2i", 0.1746, 0.7968, 0.3801], ["Si", "2i", 0.4773, 0.3234, 0.7705], ["O", "1a", 0, 0, 0], ["O", "2i", 0.0042, 0.3792, 0.2521], ["O", "2i", 0.0497, 0.0079, 0.3114], ["O", "2i", 0.0964, 0.648, 0.3263], ["O", "2i", 0.0808, 0.6442, 0.0831], ["O", "2i", 0.1515, 0.7511, 0.5284], ["O", "2i", 0.2588, 0.7777, 0.8813], ["O", "2i", 0.2611, 0.2752, 0.795], ["O", "2i", 0.372, 0.8019, 0.1032], ["O", "2i", 0.3861, 0.9114, 0.643], ["O", "2i", 0.4205, 0.7583, 0.3475], ["O", "2i", 0.4451, 0.5392, 0.7419]], "relaxed_in": "r²SCAN", "starting_structure": "a calculated one from the Materials Project"}, "values": {"refractive_index_at_long_wavelengths": 1.62, "electronic_permittivity": 2.63, "refractive_index_at_589_nm": 1.64, "refractive_index_at_589_nm_by_polarisation": {"at 23° from c": 1.62, "at 50° from b": 1.63, "at 42° from a": 1.67}, "birefringence_at_long_wavelengths": 0.045, "birefringence_at_589_nm": 0.048, "abbe_number": 50, "onset_of_direct_absorption_at_1_per_μm_eV": 5.83, "onset_above_band_gap_eV": 0.1, "onset_of_direct_absorption_at_10_per_μm_eV": 6.11, "direct_absorption_at_589_nm_per_μm": 0, "efficiency_of_an_ideal_solar_cell_0.5_μm_thick_by_direct_absorption_percent": 0.0}, "ground_state": {"method": "r²SCAN", "program": "dft", "energy_above_hull_meV_per_atom": 0, "magnetic_order": "none"}, "notes_on_the_results": {"notes": ["Every transition is moved up by 1.21 eV, which makes the least direct gap 5.74 eV, as in HSE06. That is also its band gap.", "The transition across r²SCAN's least direct gap, at the zone-boundary point k = (0, 0.5, 0), is forbidden or nearly so: its Kane energy 2|p|²/m is under 0.01 eV. The first transition at that point whose mean Kane energy is 1 eV or more lies 1.26 eV higher.", "Some polarisation reaches 1 per μm at 5.80 eV, and at 6.48 eV all of them do, a spread of 0.68 eV. The first polarisation lies at 42° from b and the last at 32° from a, 84° apart.", "Up to 13 eV, the mean ε₂, smoothed, has a peak of 3.4 at 7.1 eV."]}, "run_times": {"this_property": ["HSE06 single point with band energies (37 atoms, 12 k-points, bands at 6 k-points): 47 s on 16 vCPUs (AMD EPYC).", "r²SCAN single point with independent-particle optics, 2 runs (37 atoms, 40 k-points): 26 s (1 k-point for the optics, 81 empty bands) and 8.8 min (123 empty bands) on 16 vCPUs (AMD EPYC).", "Together these used 2.7 vCPU-hours."]}}